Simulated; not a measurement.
{"formula": "GdDyCu2O2S2", "space_group": "P4mm", "property": "refractive index and optical absorption", "method": {"name": "r²SCAN by independent particles, moved to HSE06's gap, without excitons, local fields, phonons or spin–orbit coupling", "program": "our DFT code", "known_error": "We have no test on magnets or with 4f electrons held in the core, and in our tests on 54 other crystals with direct gaps over 1.2 eV, it missed the refractive index measured below the gap by 3% on average."}, "notes": ["In a magnet one shift for all transitions is crude, and those within an ion's own shell, which colour many such crystals, are missing. The 4f electrons of Dy are held in the core, so every transition from or to them is missing, and the real crystal can absorb light below these onsets. r²SCAN misplaces the f levels of Gd, so the transitions from or to them are unreliable.", "Spin–orbit coupling, which is left out, may lower the onsets.", "The onsets share the error of HSE06's gap. In our tests on 80 compounds of Cu or Ag, HSE06 missed the measured gap by 0.35 eV on average, and was usually too narrow.", "The remaining notes are on the crystal's structure and ground state.", "Dy is calculated as trivalent, with its 4f electrons held in the core, so their moment and levels are left out. Its PAW file is pslibrary's, regenerated with an added f projector that was set by agreement with VASP.", "The gap in r²SCAN is typically 20 to 30% too narrow, by our tests.", "r²SCAN can choose the wrong magnetic order, or give one to a crystal that really has none."], "structure": {"cell": {"a": 3.821, "c": 8.355}, "sites": [["Gd", "1a", 0, 0, 0], ["Dy", "1b", 0.5, 0.5, 0.2782], ["Cu", "2c", 0.5, 0, 0.6386], ["O", "2c", 0.5, 0, 0.1433], ["S", "1a", 0, 0, 0.4673], ["S", "1b", 0.5, 0.5, 0.8124]], "relaxed_in": "r²SCAN", "starting_structure": "a calculated one from the Open Quantum Materials Database"}, "values": {"refractive_index_at_long_wavelengths": 2.5, "electronic_permittivity": 6.27, "refractive_index_at_589_nm": 2.64, "refractive_index_at_589_nm_by_polarisation": {"across c": 2.69, "along c": 2.55}, "birefringence_at_long_wavelengths": 0.1, "birefringence_at_589_nm": 0.134, "abbe_number": null, "onset_of_direct_absorption_at_1_per_μm_eV": 2.78, "onset_above_band_gap_eV": 0.05, "onset_of_direct_absorption_at_10_per_μm_eV": 3.44, "direct_absorption_at_589_nm_per_μm": 0, "efficiency_of_an_ideal_solar_cell_0.5_μm_thick_by_direct_absorption_percent": 7.1}, "ground_state": {"method": "r²SCAN", "program": "our DFT code", "energy_above_hull_meV_per_atom": 25, "magnetic_order_without_the_4f_moments_of_Dy": "antiferromagnetic"}, "notes_on_the_results": {"notes": ["Every transition is moved up by 0.78 eV, which makes the least direct gap 2.72 eV, as in HSE06. That is also its band gap.", "The transition across r²SCAN's least direct gap is allowed: its Kane energy 2|p|²/m is 1.74 eV, as a mean over polarisations (2.6 across c and 0.00 along c). That is summed over the 2 transitions within about 0.03 eV of the lowest.", "Some polarisation reaches 1 per μm at 2.75 eV, and at 3.29 eV all of them do, a spread of 0.53 eV. By axis, it is first reached at 2.75 eV across c and 3.29 eV along c.", "Up to 10 eV, the mean ε₂, smoothed by 0.1 eV, has peaks of 6.4 at 5.4 eV, 7.1 at 6.5 eV, 9.1 at 7.4 eV and 7.0 at 9.4 eV.", "The mean index rises by 0.1320 from 656 to 486 nm, for an Abbe number of 12.5, which doesn't count, since the crystal absorbs at or near those wavelengths.", "Sunlight (AM1.5G) offers 3.8 mA/cm² above the band gap of 2.72 eV, of which a film 500 nm thick on a mirror, with no reflection at its front, absorbs 3.2. With only the radiative loss of a perfect absorber with that gap, a film's efficiency would be 7.1%."]}, "run_times": {"this_property": ["Our DFT code, HSE06 single point (16 atoms, 32 k-points, spin-polarised): 1.9 min on 16 vCPUs (Intel Xeon).", "Our DFT code, r²SCAN single point with independent-particle optics (16 atoms, 150 k-points, 75-point k-mesh for the optics, 177 bands, k·p interpolation between the k-points, spin-polarised): 3.1 min on 4 vCPUs (Intel Xeon).", "Our DFT code, r²SCAN single point with independent-particle optics (16 atoms, 150 k-points, 1 k-point for the optics, 58 empty bands, spin-polarised): 1.8 min on 4 vCPUs (Intel Xeon).", "Together these used 50 vCPU-minutes."]}}